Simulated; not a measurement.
{"formula": "Sc5Cu4Ga", "space_group": "P4/mmm", "property": "relaxed structure and formation energy", "method": {"name": "r²SCAN", "program": "dft", "known_error": "On alloys and other crystals with few anions or none in our tests, it missed measured formation enthalpies by 0.05 eV per atom and volumes by 1.5% on average. Its competing phases and elements may have used any of our builds. Put on one zero, their energies agreed within 0.13 meV per atom in nine of ten, but about one magnetic run in fifty ended in another state."}, "notes": ["A learned potential took the relaxation's first steps, and DFT finished it. No distortion of lower symmetry was looked for, except any that an order of spins or orbitals brings, so the crystal may be unstable against one.", "The hull is built from a list of measured and predicted phases of these elements, in the same method. Most of those were relaxed by a learned potential and then loosely by DFT, which in a few left the potential's cell as it was.", "In our tests the cohesive energies of 22 transition metals missed by 0.4 eV per atom on average, and a compound carries its elements' errors in proportion.", "The states at the Fermi level are averaged over about 0.1 eV.", "A label such as Sc1 counts that element's sites, in the structure's order.", "The formation energy is relative to hcp Sc (ferromagnetic in r²SCAN, unlike the real metal; the moments lower that metal by about 40 meV per Sc atom), fcc Cu and α-Ga.", "Our list of phases has no other structure of this formula, so none was compared."], "values": {"formation_energy_eV_per_atom": -0.35, "energy_above_hull_meV_per_atom": 10, "cohesive_energy_eV_per_atom": 4.21, "band_gap_eV": 0.0, "states_at_fermi_level_per_eV_per_atom": 0.67, "unenhanced_sommerfeld_coefficient_mJ_per_K2_per_mol_of_atoms": 1.57, "density_g_per_cm3": 5.27, "volume_Å3_per_atom": 17.3, "magnetic_order": "none", "dimensions_of_bonding": 3, "is_polar": false, "nearest_neighbours_Å": {"Sc–Cu": 2.79, "Sc–Ga": 2.89}, "neighbours": {"Sc1": "8 Cu at 2.80 Å and 6 Sc at 3.24 Å", "Sc2": "8 Cu at 2.82 Å and 6 Sc (1 at 3.22 and 5 at 3.24 Å)", "Sc3": "4 Cu at 2.79 Å, 4 Ga at 2.89 Å and 6 Sc (1 at 3.22, 4 at 3.24 and 1 at 3.51 Å)", "Cu1": "8 Sc (4 at 2.80 and 4 at 2.82 Å) and 6 Cu (1 at 3.19, 4 at 3.24 and 1 at 3.27 Å)", "Cu2": "8 Sc (4 at 2.79 and 4 at 2.82 Å), 5 Cu (4 at 3.24 and 1 at 3.27 Å) and 1 Ga at 3.35 Å", "Ga": "8 Sc at 2.89 Å, 4 Ga at 3.24 Å and 2 Cu at 3.35 Å"}, "lowest_mixture_of_other_formulas": [{"formula": "ScCu", "space_group": "Pm-3m", "share_of_atoms": 0.733, "formation_energy_eV_per_atom": -0.27, "structure_is_from": "the Materials Project"}, {"formula": "Sc3Ga2", "space_group": "I4/mcm", "share_of_atoms": 0.167, "formation_energy_eV_per_atom": -0.643, "structure_is_from": "the Materials Project"}, {"formula": "ScCuGa", "space_group": "Imm2", "share_of_atoms": 0.1, "formation_energy_eV_per_atom": -0.561, "structure_is_from": "Alexandria"}], "energy_above_that_mixture_meV_per_atom": 10}, "structure": {"cell": {"a": 3.245, "c": 16.434}, "sites": [["Sc", "1a", 0, 0, 0], ["Sc", "2g", 0, 0, 0.1971], ["Sc", "2g", 0, 0, 0.3932], ["Cu", "2h", 0.5, 0.5, 0.0972], ["Cu", "2h", 0.5, 0.5, 0.2964], ["Ga", "1d", 0.5, 0.5, 0.5]], "relaxed_in": "r²SCAN", "before_relaxation": {"source": "a calculated one from the Alexandria database", "space_group": "P4/mmm", "cell": {"a": 3.254, "c": 16.649}, "sites": [["Sc", "1a", 0, 0, 0], ["Sc", "2g", 0, 0, 0.1972], ["Sc", "2g", 0, 0, 0.3932], ["Cu", "2h", 0.5, 0.5, 0.0974], ["Cu", "2h", 0.5, 0.5, 0.2958], ["Ga", "1d", 0.5, 0.5, 0.5]]}}, "notes_on_the_results": {"notes": ["The relaxed crystal is itself among the listed phases, one from Alexandria.", "No lower state came from starting with parallel or opposed spins."]}, "run_times": {"relaxation_and_ground_state": ["The learned potential PET-MAD, first guess at the structure, which DFT may not use (10 atoms): 13 s on 4 vCPUs (AMD EPYC).", "r²SCAN single point, 10 runs (10 atoms): from 11 s (256 k-points, light settings) to 26 s (256 k-points, spin-polarised, light settings) on 4 vCPUs (AMD EPYC), summing to 2.9 min.", "r²SCAN single point, 2 runs (20 atoms, 128 k-points, spin-polarised, light settings): 12 to 15 s each on 16 vCPUs (AMD EPYC).", "r²SCAN relaxation, 2 runs (10 atoms): 9 s (256 k-points, 5 steps) and 13 s (484 k-points, 4 steps) on 16 vCPUs (AMD EPYC).", "r²SCAN single point with band energies (10 atoms, 288 k-points, bands at 141 k-points): 8 s on 16 vCPUs (AMD EPYC).", "Together these used 28 vCPU-minutes."]}}